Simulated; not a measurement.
{"formula": "ScTiCu4Al2", "space_group": "P4/mmm", "property": "relaxed structure and formation energy", "method": {"name": "r²SCAN", "program": "dft", "known_error": "On alloys and other crystals with few anions or none in our tests, it missed measured formation enthalpies by 0.05 eV per atom and volumes by 1.5% on average. Its competing phases and elements may have used any of our builds. Put on one zero, their energies agreed within 0.13 meV per atom in nine of ten, but about one magnetic run in fifty ended in another state."}, "notes": ["A learned potential took the relaxation's first steps, and DFT finished it. No distortion of lower symmetry was looked for, except any that an order of spins or orbitals brings, so the crystal may be unstable against one.", "The hull is built from a list of measured and predicted phases of these elements, in the same method. Most of those were relaxed by a learned potential and then loosely by DFT, which in a few left the potential's cell as it was.", "In our tests the cohesive energies of 22 transition metals missed by 0.4 eV per atom on average, and a compound carries its elements' errors in proportion.", "The states at the Fermi level are averaged over about 0.1 eV.", "A label such as Al1 counts that element's sites, in the structure's order.", "The formation energy is relative to hcp Sc (ferromagnetic in r²SCAN, unlike the real metal; the moments lower that metal by about 40 meV per Sc atom), ω-Ti (lower in r²SCAN than its usual form), fcc Cu and fcc Al."], "structure": {"cell": {"a": 4.294, "c": 6.054}, "sites": [["Sc", "1a", 0, 0, 0], ["Ti", "1d", 0.5, 0.5, 0.5], ["Cu", "4i", 0, 0.5, 0.2628], ["Al", "1b", 0, 0, 0.5], ["Al", "1c", 0.5, 0.5, 0]], "relaxed_in": "r²SCAN", "before_relaxation": {"source": "a calculated one from the Open Quantum Materials Database", "space_group": "P4/mmm", "cell": {"a": 4.293, "c": 6.098}, "sites": [["Sc", "1a", 0, 0, 0], ["Ti", "1d", 0.5, 0.5, 0.5], ["Cu", "4i", 0, 0.5, 0.2614], ["Al", "1b", 0, 0, 0.5], ["Al", "1c", 0.5, 0.5, 0]]}}, "values": {"formation_energy_eV_per_atom": -0.398, "energy_above_hull_meV_per_atom": 0, "cohesive_energy_eV_per_atom": 4.33, "band_gap_eV": 0.0, "states_at_fermi_level_per_eV_per_atom": 0.25, "unenhanced_sommerfeld_coefficient_mJ_per_K2_per_mol_of_atoms": 0.6, "density_g_per_cm3": 5.97, "volume_Å3_per_atom": 13.95, "magnetic_order": "none", "dimensions_of_bonding": 3, "is_polar": false, "nearest_neighbours_Å": {"Cu–Al": 2.58, "Ti–Cu": 2.58, "Sc–Cu": 2.67}, "neighbours": {"Sc": "8 Cu at 2.67 Å and 6 Al (2 at 3.03 and 4 at 3.04 Å)", "Ti": "8 Cu at 2.58 Å and 6 Al (2 at 3.03 and 4 at 3.04 Å)", "Cu": "2 Ti at 2.58 Å, 4 Al (2 at 2.58 and 2 at 2.67 Å), 2 Sc at 2.67 Å and 5 Cu (1 at 2.87 and 4 at 3.04 Å)", "Al1": "8 Cu at 2.58 Å, 2 Sc at 3.03 Å and 4 Ti at 3.04 Å", "Al2": "8 Cu at 2.67 Å, 2 Ti at 3.03 Å and 4 Sc at 3.04 Å"}, "lowest_mixture_of_other_formulas": [{"formula": "ScCu2Al", "space_group": "Fm-3m", "share_of_atoms": 0.5, "formation_energy_eV_per_atom": -0.435, "structure_is_from": "the Materials Project"}, {"formula": "Cu2TiAl", "space_group": "Fm-3m", "share_of_atoms": 0.5, "formation_energy_eV_per_atom": -0.337, "structure_is_from": "the Materials Project"}], "energy_above_that_mixture_meV_per_atom": -12}, "notes_on_the_results": {"notes": ["Another structure of this formula, one from OQMD in space group I4_1/amd, lies 1 meV per atom below the crystal, which counts as a tie, and has nearly the same volume.", "No lower state came from starting with parallel or opposed spins."]}, "run_times": {"relaxation_and_ground_state": ["The learned potential PET-MAD, first guess at the structure, which DFT may not use (8 atoms): 19 s on 4 vCPUs (AMD EPYC).", "r²SCAN single point, 11 runs: from 6 s (8 atoms, 256 k-points, spin-polarised, light settings) to 25 s (16 atoms, 128 k-points, spin-polarised, light settings) on 4 vCPUs (AMD EPYC), summing to 2.8 min.", "r²SCAN relaxation (8 atoms, 360 k-points, 5 steps): 17 s on 4 vCPUs (AMD EPYC).", "r²SCAN relaxation (8 atoms, 768 k-points, 4 steps): 8 s on 16 vCPUs (AMD EPYC).", "r²SCAN single point with band energies (8 atoms, 392 k-points, bands at 193 k-points): 12 s on 4 vCPUs (AMD EPYC).", "Together these used 16 vCPU-minutes."]}}